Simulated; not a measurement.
{"formula": "Y4Ni3Bi8", "space_group": "P-4m2", "property": "relaxed structure and formation energy", "method": {"name": "r²SCAN+rVV10", "program": "dft"}, "notes": ["A learned potential took the relaxation's first steps, and DFT finished it. No distortion of lower symmetry was looked for, except any that an order of spins or orbitals brings, so the crystal may be unstable against one.", "The values with spin–orbit coupling rest on a further run, with no atom moved. All the others leave it out. In our tests on four compounds of Pb, formation energies lay 0.12 eV per atom below measured enthalpies on average without the coupling, and 0.03 below with it.", "The hull is built from a list of measured and predicted phases of these elements, in the same method. Most of those were relaxed by a learned potential and then loosely by DFT, which in a few left the potential's cell as it was.", "In our tests the cohesive energies of 22 transition metals missed by 0.4 eV per atom on average, and a compound carries its elements' errors in proportion.", "Without spin–orbit coupling, which lowers free atoms of Tl, Pb, Bi and Po, the cohesive energy is too high.", "The states at the Fermi level are averaged over about 0.1 eV.", "A label such as Y1 counts that element's sites, in the structure's order.", "Our list of phases has no other structure of this formula, so none was compared."], "values": {"formation_energy_eV_per_atom": -0.573, "energy_above_hull_meV_per_atom": 40, "cohesive_energy_eV_per_atom": 4.07, "band_gap_eV": 0.0, "states_at_fermi_level_per_eV_per_atom": 0.49, "unenhanced_sommerfeld_coefficient_mJ_per_K2_per_mol_of_atoms": 1.17, "density_g_per_cm3": 9.73, "volume_Å3_per_atom": 25.07, "magnetic_order": "none", "formation_energy_with_spin_orbit_eV_per_atom": -0.547, "band_gap_with_spin_orbit_eV": 0.0, "states_at_fermi_level_with_spin_orbit_per_eV_per_atom": 0.5, "dimensions_of_bonding": 3, "is_polar": false, "nearest_neighbours_Å": {"Ni–Bi": 2.58, "Y–Ni": 3.08, "Bi–Bi": 3.16}, "neighbours": {"Y1": "4 Ni at 3.10 Å and 8 Bi (4 at 3.26, 2 at 3.39 and 2 at 3.41 Å) [1 more Bi at 3.52 Å]", "Y2": "2 Ni at 3.08 Å and 9 Bi at 3.27 to 3.41 Å", "Ni1 and Ni2": "4 Bi at 2.62 Å, 4 Y at 3.10 Å and 4 Ni at 3.16 Å", "Ni3": "4 Bi at 2.58 Å and 4 Y at 3.08 Å", "Bi1 and Bi2": "4 Bi at 3.16 Å and 4 Y at 3.39 to 3.41 Å", "Bi3": "2 Ni at 2.58 Å (121° apart) and 5 Y (4 at 3.27 and 1 at 3.39 Å)", "Bi4": "4 Ni at 2.62 Å and 4 Y at 3.26 Å [1 more Y at 3.52 Å]"}, "lowest_mixture_of_other_formulas": [{"formula": "YNiBi", "space_group": "F-43m", "share_of_atoms": 0.6, "formation_energy_eV_per_atom": -0.767, "structure_is_from": "the Materials Project"}, {"formula": "Bi", "share_of_atoms": 0.267}, {"formula": "YBi", "space_group": "Fm-3m", "share_of_atoms": 0.133, "formation_energy_eV_per_atom": -1.141, "structure_is_from": "the Materials Project"}], "energy_above_that_mixture_meV_per_atom": 40}, "structure": {"cell": {"a": 4.475, "c": 18.778}, "sites": [["Y", "2g", 0, 0.5, 0.1143], ["Y", "2g", 0, 0.5, 0.6128], ["Ni", "1a", 0, 0, 0], ["Ni", "1b", 0.5, 0.5, 0], ["Ni", "1c", 0.5, 0.5, 0.5], ["Bi", "2e", 0, 0, 0.2502], ["Bi", "2f", 0.5, 0.5, 0.2513], ["Bi", "2g", 0, 0.5, 0.432], ["Bi", "2g", 0, 0.5, 0.9271]], "relaxed_in": "r²SCAN+rVV10", "before_relaxation": {"source": "a calculated one, made by putting other elements into a structure from the Materials Project or the Crystallography Open Database and relaxing it with the learned potential PET-OMat", "space_group": "P-4m2", "cell": {"a": 4.548, "c": 18.73}, "sites": [["Y", "2g", 0, 0.5, 0.1134], ["Y", "2g", 0, 0.5, 0.6134], ["Ni", "1a", 0, 0, 0], ["Ni", "1b", 0.5, 0.5, 0], ["Ni", "1c", 0.5, 0.5, 0.5], ["Bi", "2e", 0, 0, 0.2502], ["Bi", "2f", 0.5, 0.5, 0.2518], ["Bi", "2g", 0, 0.5, 0.4308], ["Bi", "2g", 0, 0.5, 0.9253]]}}, "notes_on_the_results": {"notes": ["The formation energy is relative to hcp Y (ferromagnetic in r²SCAN+rVV10, unlike the real metal; the moments lower that metal by about 40 meV per Y atom), ferromagnetic fcc Ni and rhombohedral Bi.", "The relaxed crystal is itself among the listed phases, one built by analogy with a form of Ce₄Ni₃Bi₈.", "No lower state came from starting with parallel or opposed spins."], "on_the_method": {"known_error": "On compounds with a large volume per atom in our tests, it missed measured formation enthalpies by 0.06 eV per atom and volumes by 1.7% on average. Its competing phases and elements may have used any of our builds. Put on one zero, their energies agreed within 0.13 meV per atom in nine of ten, but about one magnetic run in fifty ended in another state."}}, "run_times": {"relaxation_and_ground_state": ["The learned potential PET-OMat, first guess at the structure, which DFT may not use (15 atoms): 10 s on 4 vCPUs (AMD EPYC).", "r²SCAN+rVV10 single point, 4 runs (15 atoms): from 12 s (98 k-points, light settings) to 18 s (32 k-points, spin-polarised) on 4 vCPUs (AMD EPYC), summing to 55 s.", "r²SCAN+rVV10 single point, 9 runs: from 9 s (15 atoms, 98 k-points, spin-polarised, light settings) to 1.8 min (30 atoms, 64 k-points, spin-polarised, light settings) on 16 vCPUs, summing to 4.3 min.", "r²SCAN+rVV10 relaxation, 2 runs (15 atoms): 31 s (256 k-points, 4 steps) and 43 s (98 k-points, 5 steps) on 16 vCPUs (Intel Xeon).", "r²SCAN+rVV10 single point with band energies (15 atoms, 243 k-points, bands at 77 k-points): 20 s on 16 vCPUs (AMD EPYC).", "r²SCAN+rVV10 single point with density of states (15 atoms, 50 k-points, 400-point k-mesh for the density of states): 18 s on 16 vCPUs (Intel Xeon).", "r²SCAN+rVV10+SOC single point with density of states (15 atoms, 50 k-points, 400-point k-mesh for the density of states): 65 s on 16 vCPUs (AMD EPYC).", "Together these used 2.0 vCPU-hours."]}}